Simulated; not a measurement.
{"formula": "Sr6Te5", "space_group": "C2/m", "property": "relaxed structure and formation energy", "method": {"name": "r²SCAN+rVV10", "program": "dft"}, "notes": ["A learned potential took the relaxation's first steps, and DFT finished it. No distortion of lower symmetry was looked for, except any that an order of spins or orbitals brings, so the crystal may be unstable against one.", "The values with spin–orbit coupling rest on a further run, with no atom moved. All the others leave it out.", "The hull is built from a list of measured and predicted phases of these elements, in the same method. Most of those were relaxed by a learned potential and then loosely by DFT, which in a few left the potential's cell as it was.", "A label such as Sr1 counts that element's sites, in the structure's order.", "The formation energy is relative to fcc Sr (ferromagnetic in r²SCAN+rVV10, unlike the real metal; the moments lower that metal by about 8 meV per Sr atom) and trigonal Te.", "Our list of phases has no other structure of this formula, so none was compared."], "caution": "Some of these results are doubtful; see the notes after them.", "structure": {"cell": {"a": 8.105, "b": 14.033, "c": 8.106, "beta": 109.52}, "sites": [["Sr", "4i", 0.2561, 0, 0.7475], ["Sr", "8j", 0.2448, 0.337, 0.7457], ["Te", "2a", 0, 0, 0], ["Te", "4g", 0, 0.3309, 0], ["Te", "4h", 0, 0.1663, 0.5]], "relaxed_in": "r²SCAN+rVV10", "before_relaxation": {"source": "a calculated one from the Alexandria database", "space_group": "C2/m", "cell": {"a": 8.164, "b": 14.141, "c": 8.166, "beta": 109.5}, "sites": [["Sr", "4i", 0.2563, 0, 0.7474], ["Sr", "8j", 0.245, 0.3369, 0.7458], ["Te", "2a", 0, 0, 0], ["Te", "4g", 0, 0.331, 0], ["Te", "4h", 0, 0.1663, 0.5]]}}, "values": {"formation_energy_eV_per_atom": -1.8, "energy_above_hull_meV_per_atom": 55, "cohesive_energy_eV_per_atom": 4.0, "band_gap_eV": 0.36, "gap_is_direct": false, "least_direct_gap_eV": 0.42, "density_g_per_cm3": 4.45, "volume_Å3_per_atom": 39.5, "magnetic_order": "none", "formation_energy_with_spin_orbit_eV_per_atom": -1.792, "band_gap_with_spin_orbit_eV": 0.36, "least_direct_gap_with_spin_orbit_eV": 0.42, "dimensions_of_bonding": 3, "is_polar": false, "nearest_neighbours_Å": {"Sr–Te": 3.3}, "neighbours": {"Sr1": "5 Te (4 at 3.32 and 1 at 3.37 Å) [SrTe₅ square pyramid]", "Sr2": "5 Te at 3.30 to 3.35 Å [SrTe₅ square pyramid]", "Te1": "6 Sr (4 at 3.30 and 2 at 3.37 Å)", "Te2": "6 Sr (2 at 3.31, 2 at 3.32 and 2 at 3.35 Å)", "Te3": "6 Sr at 3.32 Å"}, "lowest_mixture_of_other_formulas": [{"formula": "SrTe", "space_group": "Fm-3m", "share_of_atoms": 0.909, "formation_energy_eV_per_atom": -2.04, "structure_is_from": "the Materials Project"}, {"formula": "Sr", "share_of_atoms": 0.091}], "energy_above_that_mixture_meV_per_atom": 55}, "notes_on_the_results": {"notes": ["With a gap as narrow as this crystal's, r²SCAN+rVV10 can put the wrong valley lowest, as it does in Ge.", "Through its 5 Te, each Sr shares edges with 8 Sr, and corners with 9 Sr (Sr–Te–Sr 87 to 180°).", "The relaxed crystal is itself among the listed phases, one from Alexandria.", "No moments survive from a start with parallel spins.", "The band gap is indirect, from a point near k = (0.35, 0.17, 0.27) to the zone-boundary point k = (0, 1, 0). The least direct gap lies at the zone-boundary point k = (0, 1, 0). Here k is in the reciprocal axes of the conventional cell.", "Spin–orbit coupling changes the gap by at most a third, and on average narrows the direct gaps by under a third of the least one, so the bands are taken not to be inverted by it.", "In r²SCAN+rVV10, a gap as narrow as this crystal's is often half the real one, or less."], "on_the_method": {"known_error": "On compounds with a large volume per atom in our tests, it missed measured formation enthalpies by 0.06 eV per atom and volumes by 1.7% on average. Its competing phases and elements may have used any of our builds. Put on one zero, their energies agreed within 0.13 meV per atom in nine of ten, but about one magnetic run in fifty ended in another state."}}, "run_times": {"relaxation_and_ground_state": ["The learned potential PET-MAD, first guess at the structure, which DFT may not use (11 atoms): 15 s on 4 vCPUs (AMD EPYC).", "r²SCAN+rVV10 single point, 4 runs (11 atoms, 3×3×3 k-mesh): from 8 s (light settings) to 20 s (spin-polarised) on 4 vCPUs (AMD EPYC), summing to 52 s.", "r²SCAN+rVV10 relaxation, 2 runs (11 atoms): 6 s (96 k-points, 2 steps) and 11 s (36 k-points, 5 steps) on 16 vCPUs (AMD EPYC).", "r²SCAN+rVV10 single point with band energies, 2 runs (11 atoms, 63 k-points): 10 s (bands at 48 k-points) and 14 s (bands at 85 k-points) on 16 vCPUs (AMD EPYC).", "r²SCAN+rVV10+SOC single point with band energies, 2 runs (11 atoms, 3×3×3 k-mesh): 14 s (with a search for the band edges over many further k-points) and 15 s (bands at 11 k-points) on 16 vCPUs (AMD EPYC).", "Together these used 23 vCPU-minutes."]}}